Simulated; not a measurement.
{"material": "A free film of polar orthorhombic (Pca2₁) HfO2 with (111) faces, 5 layers of cations thick, in a 1×2 cell, at its crystal's own lattice, with 1 × (O²⁻ added on the polarisation's positive face and O²⁻ taken off on its negative one) in the cell", "series": ["A free film of a compound in the phase polar orthorhombic (Pca2₁) with (111) faces, 5 layers of cations thick, in a 1×2 cell, at its crystal's own lattice, with 1 × (O²⁻ added on the polarisation's positive face and O²⁻ taken off on its negative one) in the cell. What changes is the compound.", "A free film of polar orthorhombic (Pca2₁) HfO2 with (111) faces, in a 1×2 cell, at its crystal's own lattice, with 1 × (O²⁻ added on the polarisation's positive face and O²⁻ taken off on its negative one) in the cell. What changes is the thickness.", "A free film of polar orthorhombic (Pca2₁) HfO2 with (111) faces, 5 layers of cations thick, in a 1×2 cell, at its crystal's own lattice. What changes is what cancels the polarisation's bound charge."], "method": "Plane-wave PAW DFT in VASP 6.6.1, with static nuclei and a 600 eV cutoff, on a neutral periodic film of Hf40O80 with 14 Å of vacuum and a dipole correction. It was cut from the crystal's r²SCAN+rVV10 structure (indexed on a cell of 5.225, 5.015 and 5.038 Å at 90.0°, 90.0° and 90.0°), with a face of 7.108 × 14.484 Å at 60.8°. Energies are on a 1×1 k-mesh that is shifted off Γ. Levels are on a 2×1 one with Γ, which can miss a band's edge, and so are HSE06's energies, as differences from r²SCAN+rVV10's. One-shot HSE06 is HSE06's energy and levels on r²SCAN+rVV10's orbitals, without self-consistency. There is no vibrational energy, substrate or electrode. The learned potential PET-MAD, with an electrostatic term of ours, relaxed 738 arrangements of a face on 1 cut of the crystal, with the inside held, and then 30 whole films. It also relaxed 7 starts made from the forms that like films take at another thickness or strain, in a smaller cell or in a like compound. This film comes from such a start. With steps from PET-MAD, r²SCAN+rVV10 relaxed 5 structures, and this is the lowest that keeps the phase. The others ended +0.02, +0.14, +0.38 and +0.41 eV from it. No larger cell was searched, and no other phase unless this film or a like one fell into it. Its cations were cut only as they can be in the face's smallest cell. Every atom was free, with no symmetry. The other functionals' values are single points on that structure and on its crystal's. By our own marks, a film keeps its phase if at most a twentieth of its middle layers' bonds break, as few are new, and as vectors they lie within 0.35 Å of the crystal's on average. A bond that moves by over 1.2 Å counts as broken.", "known_errors": ["We have no measured energy for this sort of ending.", "The crystals' ionisation energies in HSE06, one-shot or self-consistent, against 9 from photoemission on oxides and GaN: 7% off on average (our mark is 10%), and 3 are too large in size; the changes between them are 71% off (mark 50%), and 24 of 27 go the right way. This missed our marks.", "A search with twice the effort, from another seed, found a lower form, by over 0.02 J/m², in 3 of 34 films with an ending or moved ions that keep their phase. The largest gain was 0.09 J/m², or 8% of their mean surface energy.", "The records give the forms so found, but a film with no such start may have missed as much.", "In PBEsol, Quantum ESPRESSO's energies for each area differ from VASP's by 1.1% on average, in 82 of our bare films.", "On average over the 348 of our bare HfO2 films that had both, one-shot HSE06 differs from self-consistent HSE06 by 0.3% in the energy for each area, +0.05 eV (+0.6%) in the ionisation energy and +0.13 eV (+2.5%) in the gap.", "Another code, our DFT code, with its own PAW files, puts the polar, antipolar and tetragonal crystals' r²SCAN+rVV10 energies over the monoclinic's within 2.1 meV per cation of VASP's, and within 3.5%."], "thickness_at_the_crystal's_density_nm": 1.47, "r²SCAN+rVV10_phase": "Of the 106 bonds that its middle has as cut, it has broken 0, and it has made 0 new. As vectors they lie 0.06 Å from the crystal's. The coordination there is 6.8. So it keeps its phase.", "energies": {"about": "The film's energy over that of its crystal, for the area of its two faces, so it's their mean.", "surface_energy_J_per_m2": {"r²SCAN+rVV10": 1.682, "r²SCAN": 1.427, "PBEsol": 1.337, "LDA": 1.583, "one-shot HSE06": 1.294, "spread_as_percent_of_the_main_value": 23}, "the_compound's_usual_phase": "monoclinic (P2₁/c)", "the_film's_energy_over_that_phase's_crystal_meV_per_cation": {"r²SCAN+rVV10": 516.3, "r²SCAN": 461.7, "PBEsol": 434.9, "LDA": 492.4, "one-shot HSE06": 434.6}, "its_own_crystal's_part_of_that_meV_per_cation": {"r²SCAN+rVV10": 44.8, "r²SCAN": 61.7, "PBEsol": 60.0, "LDA": 48.6, "one-shot HSE06": 71.9}, "energy_of_the_change_from_the_bare_film_eV": {"for": "each pair of charges", "r²SCAN+rVV10": -0.912, "r²SCAN": -0.841, "PBEsol": -0.953, "LDA": -0.96, "one-shot HSE06": -0.706, "methods_agree_on_the_sign": "yes"}}, "r²SCAN+rVV10_stress": {"about": "The film's stress beyond its crystal's, as the mean of its two faces. It's positive where a face would shrink, and x is along the cell's first axis.", "surface_stress_N_per_m": {"xx": 4.3, "yy": 2.91, "xy": 0.06}}, "r²SCAN+rVV10_polarisation": {"the_crystal's_bound_charge_by_formal_charges": "1.82 e on each face of the cell (33 μC/cm²), positive on the bottom", "opposite_charge_of_the_moved_ions_e": 2, "cations'_mean_shift_against_the_anions_along_x_y_and_the_normal_A": {"in_the_crystal": [0.204, -0.114, -0.168], "in_the_film's_middle": [0.213, -0.123, -0.182]}, "about_that_shift": "The film's is the crystal's, plus the mean change in each middle cation's offset from the centre of the 8 anions that are its nearest in the unstrained crystal. ", "that_shift_in_the_middle_along_the_crystal's_as_percent_of_it": 106}, "levels_eV": {"the_top's_vacuum_over_the_bottom's": {"r²SCAN+rVV10": -0.41, "r²SCAN": -0.41, "PBEsol": -0.37, "LDA": -0.36}, "about_the_edges": "Against the vacuum beside each face. The film's own edges are its last filled and first empty levels, wherever in the film they lie. The crystal's edges are those of the bulk, placed by the mean potential at the middle layers' cations, so they leave out surface states and confinement.", "the_film's_own_edges": {"r²SCAN+rVV10": {"top": {"ionisation_energy": 6.79, "electron_affinity": 2.45}, "bottom": {"ionisation_energy": 7.2, "electron_affinity": 2.86}, "gap": 4.34}, "one-shot HSE06": {"top": {"ionisation_energy": 7.54, "electron_affinity": 1.97}, "bottom": {"ionisation_energy": 7.96, "electron_affinity": 2.38}, "gap": 5.58}}, "the_crystal's_edges": {"r²SCAN+rVV10": {"top": {"ionisation_energy": 7.21, "electron_affinity": 2.24}, "bottom": {"ionisation_energy": 7.63, "electron_affinity": 2.65}, "gap": 4.98}, "one-shot HSE06": {"top": {"ionisation_energy": 7.97, "electron_affinity": 1.74}, "bottom": {"ionisation_energy": 8.38, "electron_affinity": 2.15}, "gap": 6.23}}, "change_in_the_crystal's_ionisation_energy_from_the_bare_film_as_the_faces'_mean": {"r²SCAN+rVV10": 0.02, "one-shot HSE06": 0.02, "methods_agree_on_the_sign": "too close to tell"}}, "r²SCAN+rVV10_structure": {"about": "Coordinations are Hoppe's effective ones, with their weighted bond lengths. An anion's charge is Bader's, with its hydrogens'. A face's anions are those down to 1.2 Å under its outer layer of cations.", "space_group_within_0.05_A": "P1", "its_cut_leaves_two_like_faces": false, "the_crystal": {"coordination": 6.8, "bond_A": 2.131, "bader_charge_e": 2.67, "anions": ["8 O on 3 cations at 2.10 Å, -1.32 e", "8 O on 4 cations at 2.17 Å, -1.34 e"]}, "layers_of_cations_from_the_top": {"coordination": [5.6, 6.8, 6.8, 6.8, 5.4], "bond_A": [2.102, 2.129, 2.132, 2.133, 2.094], "bader_charge_e": [2.63, 2.66, 2.67, 2.66, 2.62]}, "spacings_between_them_A": [2.937, 2.941, 2.931, 2.921], "their_changes_from_the_crystal's_percent": [0.0, 0.1, -0.3, -0.6], "each_face's_anions_and_any_foreign_ones_inside": {"top": ["3 O on 2 cations at 2.00 Å, -1.27 e", "8 O on 3 cations at 2.15 Å, -1.33 e", "4 O on 4 cations at 2.17 Å, -1.34 e"], "bottom": ["5 O on 2 cations at 2.00 Å, -1.26 e", "6 O on 3 cations at 2.14 Å, -1.33 e", "5 O on 4 cations at 2.21 Å, -1.35 e"]}, "cell_A": [[7.108, 0.0, 0.0], [7.075, 12.638, 0.0], [0.0, 0.0, 28.0]], "fractional_positions": {"O": "0.2649 0.1258 0.7495; 0.7374 0.4831 0.7417; 0.7943 0.1698 0.7363; 0.3128 0.4348 0.7358; 0.7960 0.6684 0.7342; 0.2212 0.7419 0.7339; 0.7866 0.9382 0.7331; 0.2653 0.9241 0.7286; 0.1472 0.3227 0.7160; 0.6742 0.3398 0.6895; 0.6379 0.8407 0.6876; 0.1393 0.5970 0.6816; 0.5510 0.1214 0.6794; 0.1232 0.0900 0.6744; 0.5375 0.6226 0.6732; 0.9426 0.4737 0.6469; 0.9397 0.9705 0.6453; 0.4053 0.3177 0.6380; 0.3888 0.8154 0.6369; 0.9777 0.7753 0.6353; 0.9949 0.2684 0.6334; 0.4703 0.9967 0.6289; 0.4744 0.4914 0.6277; 0.8040 0.6668 0.6109; 0.8069 0.1644 0.6084; 0.3282 0.6766 0.5846; 0.3355 0.1776 0.5842; 0.8005 0.4246 0.5726; 0.7902 0.9261 0.5719; 0.1748 0.4743 0.5711; 0.1830 0.9704 0.5694; 0.5829 0.3127 0.5432; 0.5829 0.8123 0.5422; 0.0493 0.6684 0.5340; 0.0541 0.1685 0.5321; 0.6538 0.6095 0.5284; 0.6534 0.1077 0.5281; 0.1353 0.3363 0.5231; 0.1323 0.8358 0.5217; 0.4672 0.5074 0.5085; 0.4634 0.0074 0.5044; 0.9953 0.0196 0.4783; 0.9901 0.5224 0.4781; 0.4572 0.2655 0.4686; 0.4562 0.7652 0.4674; 0.8147 0.3175 0.4654; 0.8267 0.8171 0.4644; 0.2369 0.6532 0.4390; 0.2482 0.1535 0.4366; 0.3263 0.4521 0.4288; 0.7119 0.0134 0.4269; 0.7018 0.5104 0.4266; 0.3187 0.9503 0.4224; 0.7975 0.1779 0.4173; 0.0998 0.3524 0.4161; 0.7937 0.6774 0.4153; 0.1222 0.8533 0.4005; 0.6550 0.8626 0.3731; 0.6458 0.3571 0.3686; 0.4541 0.6654 0.3648; 0.1265 0.1023 0.3610; 0.1175 0.6080 0.3607; 0.4795 0.1721 0.3579; 0.2344 0.4079 0.3488; 0.8438 0.5213 0.3301; 0.9013 0.0050 0.3291; 0.0040 0.2877 0.3250; 0.9865 0.7887 0.3230; 0.4222 0.8164 0.3179; 0.4864 0.0184 0.3145; 0.4700 0.5214 0.3082; 0.4550 0.3033 0.2794; 0.7875 0.7019 0.2769; 0.8348 0.1843 0.2765; 0.2888 0.7078 0.2610; 0.2054 0.9768 0.2566; 0.3163 0.1761 0.2559; 0.1346 0.5082 0.2550; 0.8182 0.9152 0.2515; 0.8416 0.4029 0.2505", "Hf": "0.9820 0.4985 0.7150; 0.9475 0.0136 0.7127; 0.0071 0.2279 0.7108; 0.9531 0.7502 0.7088; 0.4669 0.7602 0.7070; 0.4726 0.2731 0.7070; 0.4562 0.0073 0.7069; 0.4845 0.5014 0.7032; 0.6512 0.8351 0.6096; 0.6725 0.3313 0.6090; 0.6549 0.0761 0.6066; 0.6555 0.5768 0.6050; 0.1399 0.6056 0.6050; 0.1450 0.1046 0.6015; 0.1343 0.3492 0.5984; 0.1276 0.8488 0.5970; 0.3256 0.6717 0.5051; 0.3272 0.1745 0.5044; 0.3139 0.4207 0.5021; 0.3161 0.9178 0.5005; 0.8036 0.9476 0.4972; 0.8064 0.4466 0.4957; 0.7915 0.1905 0.4939; 0.7953 0.6890 0.4930; 0.9853 0.0179 0.3980; 0.9839 0.7576 0.3971; 0.9742 0.2590 0.3967; 0.4426 0.2988 0.3966; 0.9879 0.5097 0.3960; 0.4650 0.7917 0.3950; 0.4566 0.0337 0.3886; 0.4516 0.5270 0.3864; 0.5773 0.6454 0.2984; 0.6755 0.8585 0.2970; 0.6941 0.3511 0.2920; 0.5920 0.1414 0.2902; 0.1355 0.6254 0.2880; 0.1578 0.1110 0.2868; 0.1115 0.3901 0.2852; 0.0982 0.8816 0.2821"}}, "run_times": ["a crystal's r²SCAN+rVV10 relaxation in VASP, with steps from PET-MAD (12 atoms): 430 s on 8 vCPUs (AMD EPYC).", "a search of the faces with the learned potential PET-MAD, 5 runs (60 to 120 atoms): 342 to 1,057 s each on 16 vCPUs (AMD EPYC, Intel Xeon).", "a film's r²SCAN+rVV10 relaxation in VASP, with steps from PET-MAD, 5 runs (120 atoms): 928 to 1,541 s each on 32 vCPUs (AMD EPYC, Intel Xeon).", "relaxations with the learned potential PET-MAD, 4 runs (60 to 120 atoms): 59 to 104 s each on 8 vCPUs (AMD EPYC, Intel Xeon).", "a film's single points in VASP, in r²SCAN+rVV10, r²SCAN, PBEsol and the LDA, with Bader's charges by critic2 (120 atoms): 2,197 s on 32 vCPUs (Intel Xeon).", "a film's one-shot HSE06 single point in VASP, after one in r²SCAN+rVV10 (120 atoms): 3,318 s on 32 vCPUs (Intel Xeon).", "a crystal's single points in VASP, in r²SCAN+rVV10, r²SCAN, PBEsol and the LDA, with Bader's charges by critic2, 3 runs (12 to 24 atoms): 207 to 483 s each on 8 vCPUs (AMD EPYC).", "a crystal's one-shot HSE06 single point in VASP, after one in r²SCAN+rVV10 (24 atoms): 348 s on 16 vCPUs (AMD EPYC).", "a crystal's one-shot HSE06 single point in VASP, after one in r²SCAN+rVV10, 3 runs (12 atoms): 124 to 188 s each on 8 vCPUs (AMD EPYC).", "a crystal's r²SCAN+rVV10 relaxation in VASP, with steps from PET-MAD (12 atoms): 473 s on 16 vCPUs (AMD EPYC).", "a crystal's single points in VASP, in r²SCAN+rVV10, r²SCAN, PBEsol and the LDA, with Bader's charges by critic2 (12 atoms): 176 s on 16 vCPUs (AMD EPYC).", "a film's r²SCAN+rVV10 relaxation in VASP, with steps from PET-MAD, 3 runs (60 atoms): 754 to 815 s each on 16 vCPUs (AMD EPYC).", "a film's single points in VASP, in r²SCAN+rVV10, r²SCAN, PBEsol and the LDA, with Bader's charges by critic2 (60 atoms): 958 s on 16 vCPUs (Intel Xeon).", "a film's one-shot HSE06 single point in VASP, after one in r²SCAN+rVV10 (60 atoms): 1,053 s on 16 vCPUs (AMD EPYC)."]}